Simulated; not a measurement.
{"formula": "Hf2NbBi", "space_group": "P4/mmm", "property": "optical response and colour of a metal", "method": {"name": "r²SCAN", "program": "dft", "known_error": "In our tests on 21 metals, its reflectance near 633 nm missed the measured one by 4 percentage points in the median, but by 19 to 28 in copper, TiN and AuAl₂, and in an earlier test by 38 in VN."}, "notes": ["The spectrum is that of independent particles, without local fields or spin–orbit coupling. The free electrons' damping isn't calculated, but taken as 0.1 eV. The transitions between bands are smeared by 0.1 eV, and their lifetimes, which would smooth peaks and dips, are left out.", "A reflectance is a flat surface's at normal incidence, and the colour is that of its mirror reflection in daylight. They and ε are means over polarisations. The film is free-standing and has that mean ε, and the sunlight is AM1.5G. The sphere is far smaller than the wavelength, and a value for a range is a mean over photon energy. The dip is the lowest clear local minimum from 390 to 750 nm, and its place is only rough.", "The lowest plasmon is taken as the first energy at which ε₁ rises through zero with an ε₂ under 2, or under 5 if that zero is sharp. The strongest peak of energy loss can lie far higher. Over 8 eV ε₁ often grazes zero, so the plasmon can be many eV wide, and another zero could have counted. Its energy hasn't been tested against measurement."], "structure": {"cell": {"a": 3.672, "c": 6.365}, "sites": [["Hf", "2g", 0, 0, 0.2372], ["Nb", "1c", 0.5, 0.5, 0], ["Bi", "1d", 0.5, 0.5, 0.5]], "relaxed_in": "r²SCAN", "starting_structure": "a calculated one from the Open Quantum Materials Database"}, "values": {"unscreened_plasma_energy_of_free_electrons_eV": 4.28, "least_unscreened_plasma_energy_over_polarisations_eV": 3.78, "polarisation_of_plasmon_and_onset": "along c", "lowest_plasmon_eV": 12.89, "interband_onset_eV": null, "reflectance_percent": {"450 nm": 48, "550 nm": 49, "633 nm": 52, "650 nm": 52}, "permittivity_at_633_nm": {"ε1": 6.3, "ε2": 23}, "dip_in_reflectance": {"wavelength_nm": 510, "reflectance_percent": 47}, "interband_ε2": {"0.5 eV": 20, "0.75 eV": 30, "1 eV": 30, "1.25 eV": 27, "1.5 eV": 27, "2 eV": 22, "3 eV": 17, "5 eV": 11}, "colour_CIELAB": {"L*": 76, "a*": 3, "b*": 2, "C*": 3}, "sunlight_absorbed_by_an_opaque_piece_percent": 46, "daylight_through_a_10_nm_film_percent": 23, "width_of_hyperbolic_range_eV": 0.0, "absorption_of_a_small_sphere_in_water_um2_per_um3": {"400 to 700 nm": 12, "700 to 1350 nm": 4.6}, "mean_interband_ε2_from_800_to_2500_nm": 28}, "ground_state": {"method": "r²SCAN", "program": "dft", "energy_above_hull_meV_per_atom": 0, "magnetic_order": "none"}, "notes_on_the_results": {"notes": ["The free electrons' plasma energy is 4.28 eV (3.8 across c and 5.1 along c). The plasmon is given for light polarised along c, where the crystal conducts best. That polarisation's ε₁ first rises through zero at 0.92 eV, but with an ε₂ of 29 that is too damped to count as a plasmon. The lowest zero that is sharp, or has little loss, is the plasmon at 12.89 eV.", "Up to 8 eV, the mean ε₂ of the transitions between bands has local peaks of 32 at 0.9 eV and 21 at 3.6 eV. For light polarised along c, the ε₂ of the transitions between bands is already over 1 at 0.3 eV, the lowest energy that is looked at, so no onset is given. A clear window, in which it stays under 1 just above the plasmon, is looked for only where the plasmon lies under 5 eV.", "At 633 nm, depending on the polarisation, it reflects 54% across c and 50% along c, a contrast of 4 points.", "The absorption of a small sphere of it in water has no strong, clear peak between 0.5 and 5 eV, but rises to 47 μm² per μm³ by 5 eV. The sphere's plasmon needs ε₁ near −3.5 and a small ε₂.", "From 1.40 eV to 1.95 eV, ε₁ is negative for one polarisation and positive for another, and that is the widest of several such stretches. But to count as hyperbolic it has to be larger in size than ε₂ in both, and no such range is 0.05 eV wide. Within that stretch it comes nearest at 1.56 eV, where ε is 8.8 + 24i across c and −6.9 + 28i along c."]}, "run_times": {"this_property": ["r²SCAN single point with independent-particle optics (4 atoms, 720 k-points, 180-point k-mesh for the optics, 82 bands, k·p interpolation between the k-points): 37 s on 4 vCPUs (AMD EPYC)."]}}